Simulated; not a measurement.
{"formula": "ScCo6Ga5", "space_group": "Cmmm", "property": "orbital make-up of the electronic states", "method": {"name": "r²SCAN, with Löwdin's projections of the states", "program": "our DFT code", "known_error": "In our tests on 61 crystals, our DFT code and VASP agreed within 0.05 eV on a centre and 1 point on a share nine times in ten, but another choice of orbitals often changes a share by 10 to 60% of itself, and typically moves a centre by 0.1 eV, or by 0.3 for an early metal's d and 0.7 for a metal's p."}, "notes": ["Our DFT code projects the states on free atoms' orbitals, made orthogonal by Löwdin's method, and our own script averages over energy, so counts and shares are approximate.", "A shell's centre is the mean energy of the middle 80% of its filled states, over all its element's atoms, and its marks are the means around their 10% and 90% points. Its count includes its share of the bonds, so a formally empty shell has one too.", "Energies are from the Fermi level, and states are counted down to −12 eV, or −17 for Sc 3d, Ga 4s and Ga 4p. A shell may have gaps between its marks, so its centre is a mean and needn't be a level. Weight in a distant band can pull a mark far out, and the centre too.", "Densities of states are of both spins, and are converged to about 5%, except beside narrow peaks and in dips. Those at the Fermi level are averaged over about 0.1 eV, so beside a steep edge they take in its tail.", "The rest of the states lies in shells that aren't named, such as most elements' outer s, or in no orbital, as between the atoms. Most metals' empty p shells aren't projected on, so their neighbours' counts and shares take in part of that weight.", "The d shell of Sc is wide enough to take in part of the neighbours' states, so its weight in the filled states and at the Fermi level can be too high.", "The remaining notes are on the crystal's structure and ground state.", "r²SCAN puts the magnetic metals Cr, Fe and Co too low in energy beside many of their compounds, so one that has been made can seem unstable, most of all where that element is among its competing phases.", "r²SCAN can give a metal moments that are too large, or that the real one lacks, and can choose the wrong order."], "values": {"filled_shells": {"Sc 3d": {"electrons_per_atom": 2.1, "centre_eV": -2.44, "lower_mark_eV": -6.0, "upper_mark_eV": -0.8}, "Co 3d": {"electrons_per_atom": 8.0, "centre_eV": -1.75, "lower_mark_eV": -3.6, "upper_mark_eV": -0.7}, "Ga 4s": {"electrons_per_atom": 1.1, "centre_eV": -7.47, "lower_mark_eV": -10.3, "upper_mark_eV": -3.9}, "Ga 4p": {"electrons_per_atom": 2.4, "centre_eV": -4.11, "lower_mark_eV": -8.5, "upper_mark_eV": -1.4}}, "states_at_the_fermi_level_per_eV_per_atom": 0.3, "mean_states_per_eV_per_atom_in_ranges_from_the_fermi_level": {"−1.5 to 0 eV": 1.4, "−0.3 to 0 eV": 0.37, "0 to 0.3 eV": 0.26, "0 to 1.5 eV": 0.45}, "shares_at_the_fermi_level_percent": {"Co 3d": 71, "Ga 4p": 15, "Sc 3d": 4, "Ga 4s": 2, "the rest": 8}, "states_at_the_fermi_level_per_eV_per_atom_of_its_element": {"Sc 3d": 0.13, "Co 3d": 0.42, "Ga 4s": 0.013, "Ga 4p": 0.11}}, "structure": {"cell": {"a": 4.134, "b": 12.415, "c": 5.695}, "sites": [["Sc", "2a", 0, 0, 0], ["Co", "4l", 0, 0.5, 0.2654], ["Co", "8n", 0, 0.1717, 0.2566], ["Ga", "2d", 0, 0, 0.5], ["Ga", "4i", 0, 0.3363, 0], ["Ga", "4j", 0, 0.3348, 0.5]], "relaxed_in": "r²SCAN", "starting_structure": "a calculated one from the Alexandria database"}, "ground_state": {"method": "r²SCAN", "program": "our DFT code", "energy_above_hull_meV_per_atom": 39, "magnetic_order": "antiferromagnetic"}, "notes_on_the_results": {"notes": ["Within 1.5 eV of the Fermi level the density of states, per eV and atom and averaged over about 0.1 eV, is highest (2.22) at −1.40 eV. It stays above half of that from −2.58 to −0.58 eV, which reaches beyond those 1.5 eV. Within 1.5 eV of the Fermi level it is lowest (0.25) at +0.20 eV."]}, "run_times": {"this_property": ["Our DFT code, r²SCAN single point with density of states (12 atoms, 486 k-points, 3,468-point k-mesh for the density of states, spin-polarised): 3.7 min on 16 vCPUs (AMD EPYC)."]}}